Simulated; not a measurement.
{"formula": "Sc2NbCo9", "space_group": "R-3m", "property": "relaxed structure and formation energy", "method": {"name": "r²SCAN", "program": "dft", "known_error": "On magnetic metals in our tests, it missed measured formation enthalpies by 0.08 eV per atom and volumes by 2% on average. Its competing phases and elements may have used any of our builds. Put on one zero, their energies agreed within 0.13 meV per atom in nine of ten, but about one magnetic run in fifty ended in another state."}, "notes": ["A learned potential took the relaxation's first steps, and DFT finished it. No distortion of lower symmetry was looked for, except any that an order of spins or orbitals brings, so the crystal may be unstable against one.", "The hull is built from a list of measured and predicted phases of these elements, in the same method. Most of those were relaxed by a learned potential and then loosely by DFT, which in a few left the potential's cell as it was.", "In our tests the cohesive energies of 22 transition metals missed by 0.4 eV per atom on average, and a compound carries its elements' errors in proportion.", "The states at the Fermi level are averaged over about 0.1 eV.", "A label such as Co1 counts that element's sites, in the structure's order.", "The formation energy is relative to hcp Sc (ferromagnetic in r²SCAN, unlike the real metal; the moments lower that metal by about 40 meV per Sc atom), bcc Nb and ferromagnetic fcc Co (lower in r²SCAN than its usual form).", "Our list of phases has no other structure of this formula, so none was compared.", "r²SCAN puts the magnetic metals Cr, Fe and Co too low in energy beside many of their compounds, so one that has been made can seem unstable, most of all where that element is among its competing phases. In our tests, the formation energies of CoSb, Co₂P, Zr₂Co, HfCo₂, FeGe, FeSi and Cr₃Si lay about 0.1 to 0.2 eV per atom above measured ones, but those of Pt's alloys with Cr or Fe (CrPt₃, FePt, FePt₃ and Fe₃Pt) lay about as far below.", "r²SCAN can give a metal moments that are too large, or that the real one lacks, and can choose the wrong order."], "structure": {"cell": {"a": 4.774, "c": 23.605}, "sites": [["Sc", "6c", 0, 0, 0.1408], ["Nb", "3a", 0, 0, 0], ["Co", "3b", 0, 0, 0.5], ["Co", "6c", 0, 0, 0.334], ["Co", "18h", 0.1655, 0.8345, 0.2509]], "relaxed_in": "r²SCAN", "before_relaxation": {"source": "a calculated one from the Alexandria database", "space_group": "R-3m", "cell": {"a": 4.755, "c": 23.8}, "sites": [["Sc", "6c", 0, 0, 0.1392], ["Nb", "3a", 0, 0, 0], ["Co", "3b", 0, 0, 0.5], ["Co", "6c", 0, 0, 0.3346], ["Co", "18h", 0.1651, 0.8349, 0.251]]}}, "values": {"formation_energy_eV_per_atom": -0.087, "energy_above_hull_meV_per_atom": 72, "cohesive_energy_eV_per_atom": 4.84, "band_gap_eV": 0.0, "states_at_fermi_level_per_eV_per_atom": 1.07, "unenhanced_sommerfeld_coefficient_mJ_per_K2_per_mol_of_atoms": 2.53, "density_g_per_cm3": 7.63, "volume_Å3_per_atom": 12.94, "magnetic_order": "ferrimagnetic", "kind_of_order_is_decided_in_this_method": true, "net_moment_μB_per_formula_unit": 12.09, "dimensions_of_bonding": 3, "is_polar": false, "nearest_neighbours_Å": {"Co–Co": 2.37, "Nb–Co": 2.76, "Sc–Co": 2.76}, "neighbours": {"Sc": "12 Co (6 at 2.76, 3 at 2.82 and 3 at 2.94 Å), 3 Sc at 3.01 Å and 1 Nb at 3.32 Å", "Nb": "18 Co (6 at 2.76 and 12 at 3.08 Å) and 2 Sc at 3.32 Å", "Co1": "6 Co at 2.43 Å and 6 Sc at 2.82 Å [icosahedron]", "Co2": "9 Co (3 at 2.38, 3 at 2.39 and 3 at 2.76 Å) and 3 Nb at 2.76 Å", "Co3": "7 Co at 2.37 to 2.43 Å, 3 Sc (2 at 2.76 and 1 at 2.94 Å) and 2 Nb at 3.08 Å [icosahedron]"}, "lowest_mixture_of_other_formulas": [{"formula": "ScCo2", "space_group": "Fd-3m", "share_of_atoms": 0.5, "formation_energy_eV_per_atom": -0.275, "structure_is_from": "the Materials Project"}, {"formula": "Co", "share_of_atoms": 0.333}, {"formula": "NbCo", "space_group": "Pm-3m", "share_of_atoms": 0.167, "formation_energy_eV_per_atom": -0.127, "structure_is_from": "the Materials Project"}], "energy_above_that_mixture_meV_per_atom": 72}, "run_times": {"relaxation_and_ground_state": ["The learned potential PET-OMat, first guess at the structure, which DFT may not use (12 atoms): 11 s on 4 vCPUs (AMD EPYC).", "r²SCAN single point, 2 runs (12 atoms, spin-polarised): 47 s (64 k-points) and 1.7 min (242 k-points, light settings) on 4 vCPUs (Intel Xeon).", "r²SCAN relaxation, 4 runs (spin-polarised): from 11 s (12 atoms, 256 k-points, 6 steps) to 94 s (24 atoms, 128 k-points, 5 steps) on 16 vCPUs, summing to 3.3 min.", "r²SCAN single point, 8 runs (12 atoms, light settings): from 19 s (242 k-points) to 52 s (242 k-points, spin-polarised) on 4 vCPUs (Intel Xeon), summing to 5.1 min.", "r²SCAN single point, 10 runs (spin-polarised): from 12 s (24 atoms, 121 k-points, light settings) to 5.2 min (24 atoms, 128 k-points, light settings) on 16 vCPUs (Intel Xeon), summing to 10 min.", "r²SCAN single point with band energies (12 atoms, 784 k-points, bands at 154 k-points, spin-polarised): 32 s on 16 vCPUs (Intel Xeon).", "Together these used 4.2 vCPU-hours."]}}